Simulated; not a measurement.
{"formula": "C10H12N6O", "space_group": "C2/c", "property": "Bader charges", "method": {"name": "r²SCAN+rVV10, with Bader's analysis of the density", "program": "our DFT code", "known_error": "In our tests on over 100 crystals, our DFT code's and VASP's mean charges of an element differed by 0.01 e in the median, and by about 0.3 e at most, in perchlorates, where our DFT code's match a calculation with all the electrons."}, "notes": ["Sites are numbered by element in the order of the structure's list, and are given only where an element's atoms differ by 0.05 e or more.", "A Bader charge is not an oxidation state: in a salt it's usually smaller, and in an alloy it also counts how the atoms share the space.", "Our own script averages the atoms' charges, and gives any maximum of the density on a bond between two like atoms of a non-metal or metalloid to those atoms."], "caution": "The crystal's structure or ground state is in some doubt; see the notes after the results.", "values": {"mean_charges_e": {"C": 0.61, "H": 0.09, "O": -0.52, "N": -1.1}, "charges_of_unlike_sites_e": {"C1": 0.24, "C2": 0.24, "C3": 0.62, "C4": 0.96, "C5": 0.98, "N1": -1.06, "N2": -0.54, "N3": -1.23, "N4": -1.26}, "mean_basin_volumes_Å3": {"C": 8.9, "H": 6.2, "O": 15.3, "N": 17.6}}, "structure": {"cell": {"a": 11.384, "b": 16.433, "c": 6.204, "beta": 93.16}, "sites": [["C", "8f", 0.059, 0.1297, 0.0913], ["C", "8f", 0.0896, 0.2344, 0.3678], ["C", "8f", 0.1066, 0.4702, 0.7887], ["C", "8f", 0.1219, 0.3864, 0.8169], ["C", "8f", 0.2046, 0.478, 0.3113], ["H", "8f", 0.0083, 0.0945, 0.4988], ["H", "8f", 0.0441, 0.2724, 0.4797], ["H", "8f", 0.1059, 0.1688, 0.9838], ["H", "8f", 0.1198, 0.0895, 0.1808], ["H", "8f", 0.1326, 0.2716, 0.2505], ["H", "8f", 0.1525, 0.1949, 0.455], ["O", "4e", 0, 0.4145, 0.25], ["N", "4e", 0, 0.182, 0.25], ["N", "4e", 0, 0.4915, 0.25], ["N", "8f", 0.1428, 0.3179, 0.8448], ["N", "8f", 0.2114, 0.0619, 0.6682]], "relaxed_in": "r²SCAN+rVV10", "starting_structure": "a measured one from the Crystallography Open Database"}, "ground_state": {"method": "r²SCAN+rVV10", "program": "our DFT code", "energy_above_hull_meV_per_atom": 379, "magnetic_order": "none"}, "notes_on_the_results": {"notes": ["The remaining notes are on the crystal's structure and ground state.", "In our tests on crystals of molecules, so narrow a gap in r²SCAN+rVV10 was typically 25 to 40% narrower than HSE06's, which may itself be too narrow."]}, "run_times": {"this_property": ["Our DFT code, r²SCAN+rVV10 single point with Bader charges (58 atoms, 72 k-points): 33 s on 16 vCPUs (AMD EPYC)."]}}